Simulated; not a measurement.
{"material": "amorphous As₂₉Sb₁₀In₉Se₅₂", "family": "selector and phase-change alloys", "design": {"base": "Se", "second": "Sb", "second_percent": 10, "third": "As", "third_percent": 29, "fourth": "In", "fourth_percent": 9}, "nominal_atomic_percent": {"As": 29.0, "In": 9.0, "Sb": 10.0, "Se": 52.0}, "method": "One cell of this glass, which learned potentials quenched from the melt and DFT then relaxed. One cell's values scatter about the glass's. The melts were cooled under a load, which was chosen to bring six trial glasses near their measured densities. So fast a quench leaves more disorder than a real glass has, and the composition may really crystallise or unmix. VASP then calculated the cells in r²SCAN+rVV10 at one k-point, without spin. A cell counts as relaxed if no force is over 0.15 eV/Å. A learned potential proposes how the ions follow a strain or a field, and directions in which it slides are pinned. That can leave one cell's modulus a fifth too high. The moduli are Voigt's averages, an upper bound. Neighbours are counted within 0.4 Å of the sum of their covalent radii but not across four-membered rings, and their means are over the atoms. The mean bond length averages each kind of bond's median. The formation energy is from the elements' crystals and molecules, whose runs had their own cutoff and k-meshes, with no correction. The electrons' responses are plain r²SCAN's. The spectrum is of independent electrons on a finer mesh, with the empty bands raised by HSE06's shift. Tauc's line is fitted where α is 100,000 to 400,000 per cm. The index is at 1550 nm, from that spectrum alone. The index leaves out the defects' absorption, below the Tauc gap or under 0.25 eV in r²SCAN. A nearly gapless cell's index can be a fifth from the others'.", "check_against_measurements": {"summary": "Against measurements on chalcogenide films and glasses, this method's mean error, and its root-mean-square error in a change, were: density 3% low and 4% (32 cases, and 1 with no value); Young's modulus 14% low and 20% (32 cases); index 7% high and 11% (18 cases); dielectric constant κ 4% high and 24% (8 cases, and 2 with no value); Tauc gap 22% low and 29% (27 cases). Over amorphous materials of all sorts, they were 1% high and 2% for 50 bond lengths, and 1% high and 13% for 53 coordination numbers. Between like materials the Tauc gap did no better than predicting no change. There were too few cases to judge dielectric constant κ. No formation energy or thermal conductivity was compared.", "properties": {"density": {"bar": "met", "least_change_taken_as_resolved": "10%"}, "Young's modulus": {"bar": "missed, with an error in a change of 20%, against a bar of 13% and 44% for predicting no change", "least_change_taken_as_resolved": "22%"}, "refractive index": {"bar": "missed, with an error in a change of 11%, against a bar of 3.5% and 22% for predicting no change", "least_change_taken_as_resolved": "13%"}, "mean bond length": {"bar": "missed, with an error in a change of 2.7% among films, against a bar of 2% and 22% for predicting no change", "least_change_taken_as_resolved": "4%"}, "mean coordination number": {"bar": "missed, with an error in a change of 13% (15% among films), against a bar of 10% and 69% for predicting no change", "least_change_taken_as_resolved": "17%"}}, "failed": {"Tauc gap, between like materials": "an error in a change of 29%, against a bar of 9% and 24% for predicting no change"}}, "atoms_in_the_cell": {"As": 29, "In": 9, "Sb": 10, "Se": 52}, "density_g_per_cm3": 4.829, "youngs_modulus_gpa": 18.326, "mean_coordination": 2.84, "mean_bond_length_angstrom": 2.578, "formation_energy_ev_per_atom": -0.157, "refractive_index": 3.087, "tauc_gap_ev": 1.338, "bulk_modulus_gpa": 16.647, "shear_modulus_gpa": 6.96, "hse06_gap_between_levels_at_gamma_ev": 0.709, "failures": ["It gave no response to a field. Its ε∞ was very uneven or far too large, as a level in the gap can make it, and is left out."], "structure_from_the_learned_potential": {"cubic_cell_side_angstrom": 14.29, "positions_angstrom": {"As": [[12.495, 3.745, 0.631], [13.64, 12.222, 13.296], [0.066, 7.678, 2.108], [0.262, 0.767, 6.749], [10.649, 10.869, 13.565], [13.673, 5.52, 13.622], [4.024, 4.115, 10.923], [1.312, 4.45, 2.703], [12.395, 3.593, 10.39], [4.359, 5.687, 12.833], [1.362, 6.636, 3.982], [14.157, 11.94, 7.12], [13.188, 4.146, 2.91], [12.429, 6.455, 3.113], [11.22, 9.708, 6.249], [1.365, 0.55, 8.942], [9.249, 11.155, 5.736], [4.577, 9.704, 1.681], [1.313, 6.013, 0.767], [14.046, 9.819, 10.932], [0.106, 3.843, 11.926], [10.51, 5.19, 0.432], [9.894, 12.17, 3.577], [9.394, 8.347, 3.281], [10.925, 5.294, 11.491], [0.598, 1.334, 12.712], [6.502, 1.096, 1.416], [4.183, 3.875, 0.223], [5.529, 7.098, 4.989]], "In": [[10.493, 9.111, 10.498], [2.298, 10.348, 13.321], [10.488, 5.982, 7.947], [7.105, 5.629, 0.994], [6.026, 13.529, 8.374], [5.895, 0.705, 11.818], [12.583, 0.531, 1.027], [8.2, 12.127, 11.069], [9.646, 1.769, 3.064]], "Sb": [[4.339, 4.419, 7.669], [3.878, 0.821, 5.297], [3.267, 13.301, 1.798], [12.875, 3.539, 6.285], [7.716, 4.455, 5.11], [4.035, 11.156, 5.389], [8.897, 1.249, 9.395], [6.155, 7.706, 7.585], [7.568, 8.958, 13.121], [2.815, 11.049, 9.133]], "Se": [[8.075, 1.875, 5.129], [12.205, 1.148, 3.808], [0.215, 12.751, 9.391], [10.956, 11.616, 11.219], [2.05, 13.668, 4.16], [10.182, 5.196, 5.53], [6.762, 5.978, 12.665], [5.862, 13.377, 5.678], [11.999, 11.282, 7.901], [6.367, 1.769, 9.132], [7.593, 8.162, 1.7], [13.551, 6.653, 5.246], [2.245, 10.283, 1.703], [8.599, 0.53, 11.873], [0.797, 1.695, 0.749], [10.822, 10.153, 2.494], [6.964, 4.844, 7.627], [13.894, 9.61, 13.35], [12.868, 7.936, 10.189], [3.783, 8.663, 4.545], [4.761, 5.37, 2.011], [9.156, 4.421, 2.263], [10.315, 8.471, 13.19], [5.737, 13.717, 14.212], [3.598, 1.966, 11.844], [9.85, 3.708, 12.933], [1.725, 4.88, 10.506], [4.148, 5.076, 5.2], [1.162, 2.995, 6.299], [13.592, 12.404, 1.36], [3.249, 13.866, 7.776], [8.689, 13.081, 8.502], [9.919, 0.543, 0.879], [5.492, 12.546, 10.762], [12.996, 5.103, 8.546], [4.357, 1.392, 2.519], [9.823, 8.533, 7.857], [12.62, 0.684, 12.558], [12.416, 1.366, 7.687], [1.64, 12.794, 12.629], [11.817, 13.203, 4.64], [7.784, 9.475, 10.483], [8.324, 11.519, 13.808], [7.835, 9.549, 4.716], [3.969, 6.782, 8.656], [5.293, 11.801, 2.83], [5.136, 10.349, 7.731], [1.335, 9.988, 7.272], [4.936, 10.239, 13.595], [9.139, 5.061, 9.91], [2.097, 9.011, 10.873], [6.437, 2.983, 14.131]]}}, "structure_relaxed_by_dft": {"cubic_cell_side_angstrom": 14.315, "positions_angstrom": {"As": [[12.575, 3.632, 0.623], [13.64, 12.236, 13.335], [0.038, 7.684, 1.957], [0.158, 0.687, 6.669], [10.582, 10.855, 13.644], [13.686, 5.398, 13.555], [3.989, 4.184, 10.993], [1.344, 4.449, 2.615], [12.397, 3.677, 10.382], [4.333, 5.779, 12.914], [1.391, 6.722, 3.843], [0.076, 11.695, 7.152], [13.274, 4.125, 2.892], [12.458, 6.436, 3.051], [11.156, 9.713, 6.248], [1.334, 0.523, 8.831], [9.219, 11.239, 5.761], [4.65, 9.784, 1.657], [1.274, 5.979, 0.657], [14.057, 9.764, 10.97], [0.206, 3.773, 11.829], [10.647, 5.158, 0.493], [9.889, 12.238, 3.57], [9.483, 8.394, 3.315], [10.922, 5.372, 11.536], [0.658, 1.175, 12.746], [6.498, 1.112, 1.312], [4.208, 3.882, 0.235], [5.454, 7.074, 5.039]], "In": [[10.42, 9.159, 10.559], [2.232, 10.271, 13.441], [10.453, 6.024, 7.932], [7.159, 5.69, 0.95], [6.008, 13.582, 8.383], [5.892, 0.84, 11.77], [12.566, 0.532, 0.996], [8.151, 12.218, 11.137], [9.682, 1.772, 3.082]], "Sb": [[4.471, 4.497, 7.796], [3.901, 0.834, 5.441], [3.308, 13.397, 1.816], [12.822, 3.526, 6.31], [7.745, 4.499, 5.018], [4.555, 11.094, 5.32], [8.925, 1.261, 9.401], [6.192, 7.829, 7.584], [7.477, 9.005, 13.163], [2.942, 10.66, 9.421]], "Se": [[8.184, 1.936, 5.184], [12.261, 1.205, 3.763], [0.092, 12.832, 9.3], [10.905, 11.653, 11.3], [2.175, 13.653, 4.213], [10.164, 5.402, 5.459], [6.738, 6.038, 12.645], [6.028, 13.604, 5.722], [12.079, 11.311, 7.797], [6.382, 1.837, 9.18], [7.639, 8.172, 1.767], [13.638, 6.75, 5.144], [2.276, 10.195, 1.753], [8.64, 0.598, 11.9], [0.845, 1.633, 0.732], [10.861, 10.225, 2.51], [7.089, 4.863, 7.533], [13.765, 9.715, 13.424], [12.771, 7.915, 10.311], [3.797, 8.691, 4.498], [4.931, 5.145, 2.141], [9.168, 4.375, 2.22], [10.243, 8.457, 13.244], [5.68, 13.809, 14.111], [3.498, 2.01, 11.813], [9.881, 3.758, 12.982], [1.751, 4.993, 10.449], [3.93, 5.205, 5.394], [1.038, 2.894, 6.078], [13.583, 12.444, 1.384], [3.221, 13.772, 7.756], [8.71, 13.101, 8.572], [9.896, 0.444, 0.941], [5.483, 12.653, 10.801], [12.991, 5.183, 8.522], [4.396, 1.41, 2.529], [9.777, 8.585, 7.906], [12.663, 0.702, 12.548], [12.408, 1.388, 7.737], [1.628, 12.714, 12.619], [11.733, 13.334, 4.708], [7.712, 9.518, 10.552], [8.271, 11.567, 13.863], [7.824, 9.63, 4.694], [4.15, 6.855, 8.85], [5.417, 11.909, 2.655], [5.201, 10.351, 7.81], [1.305, 9.657, 7.693], [4.893, 10.301, 13.537], [9.145, 5.088, 9.934], [1.986, 8.764, 11.161], [6.428, 3.006, 14.037]]}}, "run_times": ["melt and quench on a learned NEP in LAMMPS, and an anneal on PET-MAD-S 1.6, 6 runs (100 atoms): 881 to 911 s each on 4 vCPUs (AMD EPYC).", "r²SCAN+rVV10 relaxation in VASP, 6 runs (100 atoms): 358 to 1,137 s each on 16 vCPUs (AMD EPYC, Intel Xeon).", "r²SCAN response to a field in VASP, 4 runs (100 atoms): 1,988 to 4,661 s each on 16 vCPUs (AMD EPYC).", "r²SCAN+rVV10 force constants in VASP, with no result: 316 s on 16 vCPUs (AMD EPYC).", "r²SCAN+rVV10 elastic constants in VASP, 6 runs (100 atoms): 703 to 1,018 s each on 16 vCPUs (AMD EPYC, Intel Xeon).", "HSE06 levels in VASP, 4 runs (100 atoms): 167 to 285 s each on 16 vCPUs (AMD EPYC, Intel Xeon).", "r²SCAN optical spectrum in VASP, 4 runs (100 atoms): 319 to 859 s each on 16 vCPUs (AMD EPYC, Intel Xeon).", "r²SCAN+rVV10 force constants in VASP, 3 runs (100 atoms): 540 to 1,386 s each on 16 vCPUs (AMD EPYC, Intel Xeon)."]}